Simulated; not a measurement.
{"formula": "Li6AuSn", "space_group": "R-3m", "property": "electric field gradients and quadrupole couplings", "method": {"name": "r²SCAN", "program": "dft", "known_error": "These runs use's own PAW data, which differ from the ground state's."}, "notes": ["The gradients are for atoms at rest. Vzz is the tensor's principal value of largest size. A coupling is the size of eQVzz/h, for the isotope's tabulated quadrupole moment Q (Stone, IAEA, INDC(NDS)-0833, 2021). A site's number counts its element's sites in the structure's order.", "Spin–orbit coupling is left out, which can move the gradients at and beside Au and Sn. In our tests it moved some heavy elements' by next to nothing, and Bi's in Bi₂Se₃ by over half."], "caution": "Some of these results are doubtful; see the notes after them.", "structure": {"cell": {"a": 4.577, "c": 22.016}, "sites": [["Li", "6c", 0, 0, 0.1209], ["Li", "6c", 0, 0, 0.2417], ["Li", "6c", 0, 0, 0.3712], ["Au", "3a", 0, 0, 0], ["Sn", "3b", 0, 0, 0.5]], "relaxed_in": "r²SCAN", "starting_structure": "a calculated one from the Alexandria database"}, "values": {"sites": {"Li1": {"Vzz_1e21_V_per_m2": 0.05, "asymmetry": 0.0, "isotope": "7Li", "quadrupole_coupling_size_MHz": 0.052, "highest_NQR_line_MHz": 0.026}, "Li2": {"Vzz_1e21_V_per_m2": 0.01}, "Li3": {"Vzz_1e21_V_per_m2": -0.03}, "Au": {"Vzz_1e21_V_per_m2": 13.8, "asymmetry": 0.0, "Vzz_axis": "along c (towards a neighbouring Li)", "isotope": "197Au", "quadrupole_coupling_size_MHz": 182, "highest_NQR_line_MHz": 91.2}, "Sn": {"Vzz_1e21_V_per_m2": 2.74, "asymmetry": 0.0}}}, "ground_state": {"method": "r²SCAN", "program": "dft", "energy_above_hull_meV_per_atom": 12, "magnetic_order": "none"}, "notes_on_the_results": {"notes": ["By Löwdin's projections in the DFT code, Au's d orbitals hold 9.88 electrons, and dxy + dx²−y² − (dxz + dyz)/2 − dz² is −0.01, with z along the axis of Vzz. These counts move charge from anions to cations, so they compare only between sites with like neighbours, and to about 0.03 electron. A positive imbalance makes Vzz more positive, but uneven p orbitals, which aren't counted, often outweigh it.", "The gradient at Au is less sure than the known error says. Those of linear gold(I) were 11 to 38% too small, and those of square-planar gold(III) up to 1.9 mm/s off, most of all where the measured one is near zero.", "At Li1, Li2, Li3 and Sn, a coarser mesh of k-points may change the gradient by up to a quarter, or by 0.04 × 10²¹ V/m² where it is small.", "At Li2 the asymmetry comes out as 0.00, and 7Li's coupling and highest NQR line as 0.0059 and 0.003 MHz. Only Vzz is given as a value, and it shows only that the gradient is near zero, since in a metal so small a one may be mostly the k-mesh's noise.", "At Li3 the asymmetry comes out as 0.00, and 7Li's coupling and highest NQR line as 0.029 and 0.014 MHz. Only Vzz is given as a value, and it shows only that the gradient is near zero, since in a metal so small a one may be mostly the k-mesh's noise."]}, "run_times": {"this_property": ["r²SCAN single point with electric field gradients (8 atoms, 2,916 k-points): 29 s on 4 vCPUs (Intel Xeon).", "r²SCAN single point with electric field gradients on a coarser k-mesh as a check (8 atoms, 1,372 k-points): 20 s on 4 vCPUs (Intel Xeon).", "r²SCAN single point (8 atoms, 864 k-points): 20 s on 4 vCPUs (Intel Xeon).", "Together these used 4.6 vCPU-minutes."]}}